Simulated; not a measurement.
{"formula": "C10H7ClN4", "space_group": "P-1", "property": "effective masses", "method": {"name": "r²SCAN+rVV10 without spin–orbit coupling or phonons, as the bare bands' conductivity masses, averaged over each edge's carriers at 300 K", "program": "The DFT code and BoltzTraP2 26.3.1"}, "notes": ["A carrier's mass is the harmonic mean over directions.", "The distance to the next band is the least at one k-point, among the states within 0.1 eV of the edge.", "Coordinates of k are in the reciprocal axes of the conventional cell.", "The remaining notes are on the crystal's structure and ground state.", "In a crystal of molecules, the gap in r²SCAN+rVV10 was typically 35 to 45% narrower than by G₀W₀ in our tests."], "caution": "Some of these results are doubtful; see the notes after them.", "structure": {"cell": {"a": 4.012, "b": 10.998, "c": 11.194, "alpha": 113.42, "beta": 91.97, "gamma": 100.33}, "sites": [["C", "2i", 0.0183, 0.1226, 0.1676], ["C", "2i", 0.0256, 0.8243, 0.4833], ["C", "2i", 0.0331, 0.1187, 0.387], ["C", "2i", 0.0498, 0.8235, 0.6984], ["C", "2i", 0.1663, 0.7086, 0.4367], ["C", "2i", 0.1943, 0.7071, 0.6503], ["C", "2i", 0.2254, 0.675, 0.0723], ["C", "2i", 0.2508, 0.6501, 0.519], ["C", "2i", 0.2736, 0.6564, 0.7446], ["C", "2i", 0.2837, 0.6487, 0.9365], ["H", "2i", -0.0351, 0.6853, 0.0901], ["H", "2i", 0.0459, 0.1334, 0.5836], ["H", "2i", 0.1282, 0.033, 0.1299], ["H", "2i", 0.1521, 0.0318, 0.3503], ["H", "2i", 0.2117, 0.6636, 0.335], ["H", "2i", 0.2959, 0.5959, 0.0972], ["H", "2i", 0.3619, 0.5615, 0.4807], ["N", "2i", 0.0403, 0.8279, 0.9172], ["N", "2i", 0.1855, 0.7181, 0.8689], ["N", "2i", 0.4227, 0.5563, 0.7378], ["N", "2i", 0.4277, 0.5522, 0.8585], ["Cl", "2i", 0.4921, 0.8348, 0.1876]], "relaxed_in": "r²SCAN+rVV10", "starting_structure": "a measured one from the Crystallography Open Database"}, "values": {"electron_mass_mₑ": 7.2, "electron_masses_by_direction_mₑ": {"along a": 3.0, "at 4° from c": 20, "at 4° from the normal to the ac plane": 36}, "electron_density_of_states_mass_mₑ": 7.9, "effective_density_of_conduction_states_at_300_K_per_cm3": 5.6e+20, "conduction_bottom_at": "zone-boundary point k = (0.5, 0, −0.5)", "distance_to_the_next_conduction_band_eV": 0.03, "hole_mass_mₑ": 11, "hole_masses_by_direction_mₑ": {"at 25° from [111]": 7.6, "at 29° from [1−1−1]": 12, "at 5° from [11−1]": 19}, "hole_density_of_states_mass_mₑ": 12, "effective_density_of_valence_states_at_300_K_per_cm3": 1.1e+21, "valence_top_at": "near k = (−0.48, 0.3, 0.14)", "distance_to_the_next_valence_band_eV": 0.0}, "ground_state": {"method": "r²SCAN+rVV10", "program": "dft", "energy_above_hull_meV_per_atom": 320, "magnetic_order": "none"}, "notes_on_the_results": {"notes": ["HSE06 puts the conduction bottom at zone-boundary point k = (0, 0, 0.5), so the electrons' masses may differ from these.", "HSE06 puts the valence top at zone-boundary point k = (0, 0, 0.5), so the holes' masses may differ from these.", "The remaining notes are on the crystal's structure and ground state.", "Its volume ends 6% smaller than in the measured structure from which it began. The calculation leaves out thermal and zero-point expansion."], "on_the_method": {"known_error": "We have no test on crystals of molecules or on bands as narrow as its electrons' and holes', whose masses depend strongly on the functional, and whose real carriers often hop as small polarons."}}, "run_times": {"this_property": ["r²SCAN+rVV10 single point with band energies, 6 runs (44 atoms, 20 k-points): from 6 s (bands at 1 k-point) to 29 s (bands at 320 k-points) on 16 vCPUs (AMD EPYC), summing to 1.8 min.", "BoltzTraP2, band interpolation and Boltzmann transport (44 atoms, 7 bands, 357 irreducible k-points): 8 s on 4 vCPUs (AMD EPYC).", "Together these used 29 vCPU-minutes."]}}